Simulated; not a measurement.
{"series": "Binding of L, with a charge of −1, to give Sn(IV) with 6 × L, at a net charge of −2", "what_changes": "the ligand L", "about": "These values are gathered from the members' own records, and the series may have further members that aren't given here. A pair of members is compared in the methods that have both. The methods disagree on it if two put it in opposite orders, each by more than any stated margin, and it's otherwise too close to tell if one is within that margin. Signs are counted likewise. A percentage is null where the mean size is within the margin. Agreement between methods doesn't show that they're right.", "quantities": [{"quantity": "log₁₀ K of binding, with 12 outer waters", "methods_and_checks": ["Single points in def2-TZVPD and SMD water, with any CCSD(T) in a local approximation (DLPNO) and near its basis limit, on B3LYP-D4's structures and vibrations of the lowest forms that a learned potential proposed, at 25 °C. Any CCSD(T) has ωB97M-V's outer waters. All methods share their arrangements, which scatter by about 6 kJ/mol a solute, so small differences between members may be chance. Against 553 binding constants that were measured, or follow from measured constants, ωB97M-V's values with 12 outer waters were 2.5 powers of ten off on average (50% of their mean size), with a mean error of +1.8. The other methods' average misses were: PBE0-D3(BJ) 3.3, r²SCAN-D4 2.9, CCSD(T) 2.5 (on 131). Between like-charged cases that differ only in the ion or the ligand, the 2741 changes were off by 67% of their measured mean size, and 92% of the 1754 of a power of ten or more had the right sign. Within one oxidation state, the 2708 changes were off by 67% of their measured mean size, and 92% of the 1736 of a power of ten or more had the right sign. The check of ωB97M-V, whose marks were 2 powers of ten, 50% and 85%, was missed."], "members": [{"member": "chloride, as Cl⁻", "note": "[SnCl₅(H₂O)]⁻ + Cl⁻ ⇌ [SnCl₆]²⁻ + H₂O.", "ωB97M-V": -3.2, "PBE0-D3(BJ)": -2.9, "r²SCAN-D4": -4.4, "CCSD(T)": -2.5}, {"member": "fluoride, as F⁻", "note": "[SnF₅(H₂O)]⁻ + F⁻ ⇌ [SnF₆]²⁻ + H₂O.", "ωB97M-V": 0.8, "PBE0-D3(BJ)": -0.6, "r²SCAN-D4": -0.9, "CCSD(T)": 2.0}], "agreement": {"margin": 0.5, "all methods": {"on_each_member's_sign": {"agree": 1, "disagree": 1}, "on_each_pair's_order": {"agree": 1, "disagree": 0}}, "PBE0-D3(BJ) against ωB97M-V": {"on_each_member's_sign": {"agree": 1, "disagree": 1}, "on_each_pair's_order": {"agree": 1, "disagree": 0}, "mean_difference": -0.55, "mean_absolute_difference_as_percent_of_the_mean_size": 42.5, "mean_absolute_difference_in_changes_between_members_as_percent_of_their_mean_size": 42.5}, "r²SCAN-D4 against ωB97M-V": {"on_each_member's_sign": {"agree": 1, "disagree": 1}, "on_each_pair's_order": {"agree": 1, "disagree": 0}, "mean_difference": -1.45, "mean_absolute_difference_as_percent_of_the_mean_size": 72.5, "mean_absolute_difference_in_changes_between_members_as_percent_of_their_mean_size": 12.5}, "CCSD(T) against ωB97M-V": {"on_each_member's_sign": {"agree": 2, "disagree": 0}, "on_each_pair's_order": {"agree": 1, "disagree": 0}, "mean_difference": 0.95, "mean_absolute_difference_as_percent_of_the_mean_size": 47.5, "mean_absolute_difference_in_changes_between_members_as_percent_of_their_mean_size": 12.5}}}, {"quantity": "log₁₀ K of binding, with no outer waters", "methods_and_checks": ["Single points in def2-TZVPD and SMD water, with any CCSD(T) in a local approximation (DLPNO) and near its basis limit, on B3LYP-D4's structures and vibrations of the lowest forms that a learned potential proposed, at 25 °C. Each species' form was chosen by ωB97M-V, allowing for outer waters, and so needn't be its lowest without them, or in another method. Against 553 binding constants that were measured, or follow from measured constants, ωB97M-V's values with no outer waters were 9.3 powers of ten off on average (185% of their mean size), with a mean error of +9.3. The other methods' average misses were: PBE0-D3(BJ) 10.0, r²SCAN-D4 10.1, LC-ωPBE-D3(BJ) 10.4, CCSD(T) 9.1 (on 188). Between like-charged cases that differ only in the ion or the ligand, the 2741 changes were off by 121% of their measured mean size, and 93% of the 1754 of a power of ten or more had the right sign. Within one oxidation state, the 2708 changes were off by 120% of their measured mean size, and 93% of the 1736 of a power of ten or more had the right sign. The check of ωB97M-V, whose marks were 2 powers of ten, 50% and 85%, was missed."], "members": [{"member": "chloride, as Cl⁻", "note": "[SnCl₅(H₂O)]⁻ + Cl⁻ ⇌ [SnCl₆]²⁻ + H₂O.", "ωB97M-V": 5.2, "PBE0-D3(BJ)": 5.7, "r²SCAN-D4": 5.5, "LC-ωPBE-D3(BJ)": 5.3, "CCSD(T)": 5.9}, {"member": "fluoride, as F⁻", "note": "[SnF₅(H₂O)]⁻ + F⁻ ⇌ [SnF₆]²⁻ + H₂O.", "ωB97M-V": 17.6, "PBE0-D3(BJ)": 17.4, "r²SCAN-D4": 18.4, "LC-ωPBE-D3(BJ)": 17.1, "CCSD(T)": 18.8}], "agreement": {"margin": 0.5, "all methods": {"on_each_member's_sign": {"agree": 2, "disagree": 0}, "on_each_pair's_order": {"agree": 1, "disagree": 0}}, "PBE0-D3(BJ) against ωB97M-V": {"on_each_member's_sign": {"agree": 2, "disagree": 0}, "on_each_pair's_order": {"agree": 1, "disagree": 0}, "mean_difference": 0.15, "mean_absolute_difference_as_percent_of_the_mean_size": 3.1, "mean_absolute_difference_in_changes_between_members_as_percent_of_their_mean_size": 5.6}, "r²SCAN-D4 against ωB97M-V": {"on_each_member's_sign": {"agree": 2, "disagree": 0}, "on_each_pair's_order": {"agree": 1, "disagree": 0}, "mean_difference": 0.55, "mean_absolute_difference_as_percent_of_the_mean_size": 4.8, "mean_absolute_difference_in_changes_between_members_as_percent_of_their_mean_size": 4.0}, "LC-ωPBE-D3(BJ) against ωB97M-V": {"on_each_member's_sign": {"agree": 2, "disagree": 0}, "on_each_pair's_order": {"agree": 1, "disagree": 0}, "mean_difference": -0.2, "mean_absolute_difference_as_percent_of_the_mean_size": 2.6, "mean_absolute_difference_in_changes_between_members_as_percent_of_their_mean_size": 4.8}, "CCSD(T) against ωB97M-V": {"on_each_member's_sign": {"agree": 2, "disagree": 0}, "on_each_pair's_order": {"agree": 1, "disagree": 0}, "mean_difference": 0.95, "mean_absolute_difference_as_percent_of_the_mean_size": 8.3, "mean_absolute_difference_in_changes_between_members_as_percent_of_their_mean_size": 4.0}}}, {"quantity": "the product's shortest bond from the centre to that ligand, in Å", "methods_and_checks": ["B3LYP-D4 in C-PCM water, with no outer waters. Each species' form was chosen by ωB97M-V, allowing for outer waters, and so needn't be its lowest without them, or in another method."], "members": [{"member": "chloride, as Cl⁻", "note": "In [SnCl₆]²⁻.", "B3LYP-D4": 2.49}, {"member": "fluoride, as F⁻", "note": "In [SnF₆]²⁻.", "B3LYP-D4": 2.006}]}]}